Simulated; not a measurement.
{"formula": "SrYAgTe2Se", "space_group": "Cmcm", "property": "large polarons", "method": {"name": "r²SCAN+rVV10, by Fröhlich's model and Feynman's solution of it, from the band masses, the Born charges and the vibrations at Γ, with the response to a field in r²SCAN", "program": "dft", "known_error": "In our tests on six simple semiconductors and halides, the electrons' coupling lay within 20% of the value that follows from measurements in five (listed by Devreese, arXiv:cond-mat/0004497) and was half of it in CuCl (whose measured phonon we took from memory), and holes, edges of d or f bands and compounds of Pb, Bi or Po weren't tested."}, "notes": ["Spin–orbit coupling is left out. Where an edge is made of the levels of Te or Se, other than s levels, it can change that carrier's mass severalfold, and the other values change with the mass.", "Masses are in electron masses, at the polar phonons' energy from each band edge, and α is the Fröhlich coupling. The model leaves out short-range forces, which can trap a carrier whatever its α.", "Here k is in the reciprocal vectors of the cell that is given.", "The remaining notes are on the crystal's structure and ground state.", "r²SCAN+rVV10 puts Cu's and Ag's filled d levels too high, so such a compound's gap is typically 0.6 to 1.1 eV too narrow, and can close.", "With spin–orbit coupling a gap in r²SCAN+rVV10 is usually too narrow, so it needn't be nearer the real one than the gap without."], "caution": "Some of these results are doubtful; see the notes after them.", "values": {"electron_frohlich_coupling": 1.29, "electron_polaron_binding_meV": 28, "electron_polaron_mass_m_e": 0.7, "hole_frohlich_coupling": 1.14, "hole_polaron_binding_meV": 25, "hole_polaron_mass_m_e": 0.5, "mean_longitudinal_polar_phonon_meV": 21}, "structure": {"cell": {"a": 4.375, "b": 14.471, "c": 10.811}, "sites": [["Ag", "4c", 0, 0.4767, 0.25], ["Sr", "4c", 0, 0.7384, 0.25], ["Y", "4a", 0, 0, 0], ["Te", "8f", 0, 0.3539, 0.0546], ["Se", "4c", 0, 0.0815, 0.25]], "relaxed_in": "r²SCAN+rVV10", "starting_structure": "a calculated one from the Open Quantum Materials Database"}, "ground_state": {"method": "r²SCAN+rVV10", "program": "dft", "energy_above_hull_meV_per_atom": 27, "magnetic_order": "none"}, "notes_on_the_results": {"notes": ["ε∞ is 7.77 and ε₀ is 16.1, and 1/ε∞ − 1/ε₀, as a mean over directions, is 0.0665. The longitudinal polar modes that screen most lie between 17 and 24 meV.", "Electrons, at the zone-boundary point k = (0, 1, 0): the conductivity mass is 0.55, and α uses ⟨√m⟩² = 0.58. Summed over the polar modes, α is 1.29, and with a mean phonon of 21 meV the length √(ħ/2mω) is 17.6 Å. The polaron is bound by 28.0 meV, and its mass is 0.70.", "Holes, at Γ: the conductivity mass is 0.38, and α uses ⟨√m⟩² = 0.45, over 2 bands. Summed over the polar modes, α is 1.14, and with a mean phonon of 21 meV the length √(ħ/2mω) is 20.1 Å. The polaron is bound by 24.6 meV, and its mass is 0.50. With the band's anisotropy, the coupling is taken to add to the polaron's mass as α = 1.48 would in a round band. By direction and band, the masses run from about 0.14 to 1.5 or more, so one mass stands for them only roughly.", "With so narrow a calculated gap, ε∞ and a light band's mass can be far off, and the polarons' values with them."]}, "run_times": {"this_property": ["r²SCAN+rVV10 finite-difference Γ-point phonons with their ground state (12 atoms, 40 k-points): 3.2 min on 16 vCPUs (Intel Xeon).", "r²SCAN DFPT permittivity and Born charges with their ground state (12 atoms, 40 k-points, 180-point k-mesh for the density and further k-points of its own for the field's response): 87 s on 16 vCPUs (AMD EPYC).", "r²SCAN+rVV10 single point with band energies, 2 runs (12 atoms, 48 k-points, bands at 56 k-points): 10 to 12 s each on 16 vCPUs (Intel Xeon).", "Together these used 81 vCPU-minutes."]}}